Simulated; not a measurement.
{"formula": "Cu2HgSiTeS3", "space_group": "Cm", "property": "electronic permittivity and Born charges", "method": {"name": "HSE06 perturbation theory, with the ions held, on the structure from r²SCAN", "program": "dft", "known_error": "In our tests of HSE06 on 19 crystals without moments, the electronic permittivity was typically 2% from the measured one, and at worst 35% too low."}, "notes": ["The indices and the reflectance, at normal incidence, hold well below the gap and above the vibrations, and the polarisability is by Clausius and Mossotti's relation. A single permittivity is a mean over directions, and the single index and the reflectance follow from the mean electronic permittivity. The principal indices are listed lowest first, and the birefringence is their spread.", "Tensors have x along a and y in the plane of a and b, and a Born tensor is that of the atom at its site's listed position, with a row for each direction of the field. An element's sites are numbered in the structure's order.", "The structure's stability wasn't tested in HSE06.", "The values leave out spin–orbit coupling.", "The remaining notes are on the crystal's structure and ground state.", "r²SCAN puts Cu's and Ag's filled d levels too high, so such a compound's gap is typically 0.6 to 1.1 eV too narrow, and can close."], "caution": "Some of these results are doubtful; see the notes after them.", "structure": {"cell": {"a": 8.026, "b": 7.975, "c": 6.559, "beta": 125.86}, "sites": [["Cu", "4b", 0, 0.2242, 0], ["Hg", "2a", 0.4974, 0, 0.4831], ["Si", "2a", 0.9566, 0, 0.454], ["Te", "2a", 0.341, 0, 0.7563], ["S", "2a", 0.8876, 0, 0.7272], ["S", "4b", 0.348, 0.2834, 0.2122]], "relaxed_in": "r²SCAN", "starting_structure": "a calculated one from the Open Quantum Materials Database"}, "values": {"electronic_permittivity": 7.76, "refractive_index": 2.79, "principal_refractive_indices": [2.708, 2.726, 2.918], "birefringence": 0.21, "reflectance_below_the_gap": 0.222, "electronic_polarisability_Å3_per_formula_unit": 28.1, "electronic_permittivity_tensor": [[8.51, 0, 0.1], [0, 7.43, 0], [0.1, 0, 7.34]], "born_charges_e": [{"site": "Cu", "mean": 0.88, "tensor": [[0.93, 0.07, 0.02], [-0.1, 0.84, -0.01], [0.03, -0.05, 0.88]]}, {"site": "Hg", "mean": 2.68, "tensor": [[3.02, 0, -0.07], [0, 2.99, 0], [-0.01, 0, 2.03]]}, {"site": "Si", "mean": 2.85, "tensor": [[2.85, 0, 0], [0, 3.08, 0], [0.05, 0, 2.61]]}, {"site": "Te", "mean": -1.12, "tensor": [[-1.8, 0, -0.13], [0, -0.55, 0], [0, 0, -1.02]]}, {"site": "S1", "mean": -2.03, "tensor": [[-3.15, 0, 0.34], [0, -1.15, 0], [0.22, 0, -1.8]]}, {"site": "S2", "mean": -2.06, "tensor": [[-1.39, -0.22, -0.09], [0.03, -3.02, -0.39], [-0.16, -0.1, -1.78]]}]}, "ground_state": {"method": "r²SCAN", "program": "dft", "energy_above_hull_meV_per_atom": 91, "magnetic_order": "none"}, "notes_on_the_results": {"notes": ["Those differ slightly, which adds to the error of any difference between the runs, and can by itself fail a check.", "The field's first k-mesh was too coarse, so HSE06's response is from a finer one.", "Where the gap without exact exchange is narrow or closed, as it is here, HSE06's electronic permittivity can be far off."]}, "run_times": {"this_property": ["HSE06 single point (8 atoms, 60 k-points): 26 s on 16 vCPUs (AMD EPYC).", "HSE06 DFPT permittivity and Born charges with their ground state (8 atoms, 60 k-points): 15 min on 16 vCPUs (AMD EPYC).", "HSE06 DFPT permittivity and Born charges with their ground state (8 atoms, 180 k-points, further k-points of its own for the field's response): 4.8 min on 32 vCPUs (AMD EPYC).", "Together these used 6.8 vCPU-hours."]}}